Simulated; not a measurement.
{"formula": "SnGe7Te8", "space_group": "R3m", "property": "point defect", "of": {"defect": "Sn on Ge's site", "site": ["Ge", "9b", 0.1672, 0.8328, 0.3267]}, "method": {"name": "r²SCAN+rVV10 supercell at one k-point, searched from several starting structures in PBEsol, corrected for its size, and set against HSE06's band edges, with the energies from a larger supercell of 128 atoms at four k-points", "program": "VASP 6.6.1, with our DFT code for the band edges and the permittivity, and pydefect 0.10.1 for the correction", "known_error": "This sort of defect wasn't checked systematically, but donors' levels deeper than 0.1 eV were 0.4 eV from measured ones on average, and anion vacancies' 0.6 eV; formation energies were 0.5 eV off for Schottky and Frenkel pairs, nearly all in halides, and a like calculation of neutral oxygen vacancies was 0.8 eV off; those tests had no larger supercell."}, "notes": ["An electron that might trap itself beside it wasn't sought. Only the nearest neighbours are listed, so longer bonds may be left out.", "The remaining notes are on the crystal's structure and ground state.", "The ground state's two gaps alone don't show whether spin–orbit coupling has inverted the bands."], "caution": "Some of these results are doubtful; see the notes after them.", "structure": {"cell": {"a": 8.415, "c": 21.837}, "sites": [["Sn", "3a", 0, 0, 0], ["Ge", "3a", 0, 0, 0.4979], ["Ge", "9b", 0.1672, 0.8328, 0.3267], ["Ge", "9b", 0.1662, 0.8338, 0.8279], ["Te", "3a", 0, 0, 0.2611], ["Te", "3a", 0, 0, 0.7614], ["Te", "9b", 0.1619, 0.8381, 0.5923], ["Te", "9b", 0.1685, 0.8315, 0.0964]], "relaxed_in": "r²SCAN+rVV10", "starting_structure": "an ordered model of a disordered alloy, made by putting other elements into a structure from the Materials Project or the Crystallography Open Database and relaxing it with the learned potential PET-OMat"}, "values": {"host_band_gap_eV": 0.56, "stable_charges": [0], "transition_levels": [], "formation_energy_with_fermi_level_at_valence_band_top_eV": {"0": 0.03}, "formation_energy_with_fermi_level_in_mid_gap_eV": 0.03, "growth_for_these_energies": {"favours_the_defect": "most", "chemical_potentials_from_elements_at_0_K_eV": {"Sn": -0.43, "Ge": 0.0}, "in_equilibrium_with": ["the phases into which the crystal would decompose, in its place", "solid SnTe from the Materials Project"]}}, "ground_state": {"method": "r²SCAN+rVV10", "program": "our DFT code", "energy_above_hull_meV_per_atom": 30, "magnetic_order": "none"}, "notes_on_the_results": {"notes": ["Charges from +2 to −2 were calculated, in a supercell of 64 atoms whose images lie 12.1 Å apart. There, at one mean-value k-point, away from Γ, VASP relaxed 15 defect structures with PBEsol, and then, with r²SCAN+rVV10, the best at each charge that the defect held. A relaxation stops, often at its first step in the second functional, once it is predicted to gain under 4 meV more in the first or 8 meV in the second, and that gain is counted. One that runs out of steps may have up to 50 meV left. The size correction (after Kumagai and Oba) uses a static permittivity of 34 to 93 by axis, from our DFT code's perturbation theory with r²SCAN. That functional gives this crystal a direct gap of only 0.38 eV, so the permittivity is a rough one, from a coarse k-mesh that avoids the points of high symmetry. Of three sites it is on the one that is lowest at a charge of 0, by 0.00 and 0.13 eV in PBEsol. Its other charges were started only there, and on another site its levels may differ.", "Aligned by the mean electrostatic potential, HSE06's valence-band top lies 0.08 eV below r²SCAN+rVV10's, and its conduction-band bottom 0.11 eV above r²SCAN+rVV10's, whose gap is 0.37 eV with the supercell's settings. These values leave out spin–orbit coupling, which narrows the ground state's gap by 0.02 eV. Unless it is said below, a deep level stays put while those edges move, so its depth changes by that edge's shift.", "With r²SCAN+rVV10, VASP also relaxed the states that the first supercell counted, and that come within 1 eV of being stable, in a larger supercell, of 128 atoms whose images lie 16.8 Å apart, and corrected them likewise. That changed their energies by −0.02 eV at 0. Those relaxations had one k-point, and the energies are from a last single point on a shifted 2×2×2 mesh, which is four k-points. In the first supercell the perfect crystal's atoms relaxed by 0.17 Å (root mean square) from the structure that gives its band edges, and in the larger by only 0.02 Å. So the first move is taken to be an artefact of that cell's one k-point, and those changes include undoing it. The search for the defect's site and structures, and for the charges that it holds, was made in the first cell, so a lower site or state may have been missed, and the bond lengths that are given here are rough. The results include those changes, while the structures and the energy of any state that wasn't run there are the first cell's. Counting from the valence-band top, the first cell alone gave no level in the gap.", "The defect is neutral at every Fermi level, with no level in the gap.", "At a charge of 0, it has 6 Te at 2.95 to 3.30 Å, where Ge had 6 Te at 2.81 to 3.30 Å.", "These energies put the crystal 30 meV per atom above its competing phases of other formulas, which is within the functional's error, so it is taken as level with them, which narrows the chemical potentials' range or fixes them.", "The remaining notes are on the crystal's structure and ground state.", "In r²SCAN+rVV10, a gap as narrow as this crystal's is often half the real one, or less."]}, "run_times": {"this_property": ["Our DFT code, r²SCAN single point, 2 runs (16 atoms): 9 s (3×3×3 k-mesh) and 27 s (108 k-points) on 4 vCPUs (Intel Xeon 6975P-C).", "Our DFT code, r²SCAN single point with band energies, 4 runs (16 atoms): from 13 s (4×4×4 k-mesh, bands at 3 k-points) to 1.9 min (4×4×4 k-mesh, bands at 50 k-points) on 4 vCPUs, summing to 3.2 min.", "Our DFT code, HSE06 single point with band energies (16 atoms, 50 k-points, bands at 3 k-points): 4.4 min on 16 vCPUs (AMD EPYC).", "Our DFT code, r²SCAN DFPT permittivity and Born charges with their ground state (16 atoms, 25 k-points): 4.3 min on 16 vCPUs (AMD EPYC).", "Our DFT code, r²SCAN DFPT Γ-point phonons with their ground state (16 atoms, 25 k-points): 29 min on 16 vCPUs (AMD EPYC).", "pydefect, finite-size charge corrections, 12 runs: 2 to 3 s each on 4 vCPUs (AMD EPYC), summing to 32 s.", "Its runs, timed or not, include those on the perfect crystal, and any on an element, but not those behind its hull of competing phases."]}}